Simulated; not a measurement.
{"formula": "KSrPS4", "space_group": "Pnma", "property": "spin–orbit splittings at the band edges", "method": {"name": "r²SCAN with spin–orbit coupling", "program": "dft", "known_error": "In our tests on 11 semiconductors with no atom heavier than tellurium, r²SCAN's split-off energies were typically 5% under the measured ones (in Carrier and Wei, arXiv:cond-mat/0403409), while its gaps are usually too narrow, and its spin splittings have had only one test against measurement (Sakano et al., arXiv:1205.3005)."}, "notes": ["The bands, and so the gap, were made self-consistent with spin–orbit coupling, with no atom moved.", "The crystal has an inversion, which with time reversal keeps every level twofold, so no band's spins are split.", "Coordinates of k are in the reciprocal axes of the conventional cell.", "The remaining notes are on the crystal's structure and ground state.", "The gap in r²SCAN+rVV10 is typically 20 to 30% too narrow, by our tests."], "values": {"r²SCAN_gap_without_the_coupling_eV": 3.02, "r²SCAN_gap_with_the_coupling_eV": 3.02, "valence_top_at": "near k = (0.02, 0, 0.38)", "conduction_bottom_at": "zone-boundary point k = (0, 0, 0.5)", "valence_spin_splitting_meV": 0, "valence_spin_splitting_coefficient_α_eV_Å": 0, "conduction_spin_splitting_meV": 0, "conduction_spin_splitting_coefficient_α_eV_Å": 0}, "measured": ["Measured: band gap 3.84 eV (orthorhombic, TlEuPS4 type, powder, 300 K, UV-vis diffuse reflectance).", "Measured: band gap 3.92 eV (orthorhombic, TlEuPS4 type, powder, 300 K, UV-vis diffuse reflectance)."], "structure": {"cell": {"a": 16.677, "b": 6.62, "c": 6.549}, "sites": [["K", "4c", 0.2117, 0.25, 0.0235], ["Sr", "4c", 0.4768, 0.25, 0.21], ["P", "4c", 0.4014, 0.25, 0.7214], ["S", "4c", 0.0222, 0.25, 0.8435], ["S", "4c", 0.3305, 0.25, 0.4696], ["S", "8d", 0.1224, 0.5028, 0.3981]], "relaxed_in": "r²SCAN+rVV10", "starting_structure": "a measured one from the Crystallography Open Database"}, "ground_state": {"method": "r²SCAN+rVV10", "program": "dft", "energy_above_hull_meV_per_atom": 0, "magnetic_order": "none"}, "notes_on_the_results": {"notes": ["Without the coupling, neither edge is a threefold level that lies clear of the other bands, so no split-off energy is given."]}, "run_times": {"this_property": ["r²SCAN single point (28 atoms, 18 k-points): 15 s on 4 vCPUs (AMD EPYC).", "r²SCAN single point (28 atoms, 60 k-points): 12 s on 16 vCPUs (AMD EPYC).", "r²SCAN single point with band energies, 3 runs (28 atoms, 18 k-points): from 12 s (bands at 13 k-points) to 22 s (bands at 36 k-points) on 16 vCPUs (AMD EPYC), summing to 46 s.", "r²SCAN+SOC single point with band energies (28 atoms, 18 k-points, with a search for the band edges over many further k-points): 39 s on 16 vCPUs (Intel Xeon).", "Together these used 27 vCPU-minutes."]}}